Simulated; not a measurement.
{"material": "amorphous SiO₂ on monolayer WSe₂", "family": "amorphous insulators on monolayer channels", "design": {"channel": "WSe2", "host": "Si", "guest": null, "share": 0.3, "nitrogen": 0}, "what": "one periodic stack of amorphous SiO₂ and monolayer WSe₂, with two interfaces", "formula": "W12H8O96Se24Si46", "method": "A stack is periodic, with one perfect trigonal prismatic sheet of 12 formula units between the two faces of a film of the insulator. The film was melted and quenched alone by the learned potential PET-MAD, with every mass set to 25 u, and four hydrogens on each face, which extra anions balance (two H₂O in an oxide). Restraints kept it within 21 Å, the anions apart, and each hydrogen on an anion near its face. That potential, with D3's dispersion, laid the sheet on the film and set the stack's height. Then r²SCAN+rVV10 relaxed its atoms for up to about eight steps at Γ, and r²SCAN at one other k-point lined up the sheet and the film's middle by the potentials at their atoms. The insulator's edges are medians over 6 cells of the glass alone, which PET-MAD quenched and r²SCAN relaxed. They are from PBE0 with 1/ε∞ of exact exchange, in one snapshot of PET-MAD's zero-point and 300 K vibrations. The sheet is cut from the 2H crystal, as r²SCAN+rVV10 relaxes that. Its edges are the free sheet's in HSE06, each moved as spin–orbit coupling moves r²SCAN's. The code is our DFT code, but for the crystal, the spin–orbit shifts and the glass's ε∞, which are VASP's.", "check_against_measurements": {"summary": "This method failed its check, against 20 barriers for holes by photoemission on MoS₂ and WS₂ of one or more layers. A change of insulator was 1.31 eV off (root mean square), where 0.5 was allowed and predicting no change gives 1.28. The values were 1.0 eV off, and the worst, one each of TiO₂ and ZnO, 2.5 eV. Three changes of channel on silica were 0.95 eV off, against 0.57. Six conduction edges by internal photoemission were from 0.4 eV too low to 1.4 eV too high. These figures are from before hydrogen was tethered to the anions in the melt. The channel's gap, which the barrier for electrons subtracts, is unchecked, as are the density, the permittivity and the bonds.", "properties": {}}, "caveats": ["The barriers rest on the dipoles of the film's faces, which the potential and the assumed amount of hydrogen set, and the standard errors leave that out. The potential feels no long-range field, and nothing keeps a film unpolarised. So a stack's barriers are for the film's middle, between faces whose own can differ by 2 eV. An insulator that is grown on a sheet may meet it quite differently, and its screening of the sheet's gap isn't included.", "A stack has a gap if r²SCAN gives it over 0.3 eV at its one k-point. The others are averaged in, and the mean is unsound if they are the majority.", "By our own rule, a cell is partly crystallised if its cations' strongest Bragg peak is over half a perfect crystal's. Glassy ones have 0.15 to 0.4 of it, and some lie between.", "The hybrid's gaps of these glasses can miss those of real films by about 2 eV either way. Silica's is 9.9 eV against a measured 8.9 (Afanas'ev and Stesmans, 2000).", "The quick quench leaves defects in some films, such as molecules of water, or silicon with under four anions."], "against_photoemission": "In this design's estimate for four sheets, against channels of more than one layer, the insulator's conduction edge over the channel's valence edge is 0.70 eV below one group's measured value.", "this_stack": {"electron_barrier_ev": 2.551, "hole_barrier_ev": 5.516, "r2scan_gap_at_one_k_point_ev": 2.323}, "mean_of_all_stacks": {"electron_barrier_ev": 2.394, "hole_barrier_ev": 5.673, "percent_with_a_gap": 93.75}, "partly_crystallised": false, "strongest_bragg_peak_of_the_cations": 0.207, "closest_pair_across_without_hydrogen": {"atoms": "Se–O", "angstrom": 3.12}, "hydrogens_on_no_anion": 0, "quench_ps": 13.8, "structure_from_learned_potential": {"lattice_angstrom": [[11.424, 0.0, 0.0], [-5.712, 9.894, 0.0], [0.0, 0.0, 29.15]], "sites_fractional": [["W", 0.1769, 0.6525, 0.0568], ["Se", 0.8454, 0.3191, 0.0014], ["Se", 0.8434, 0.319, 0.1143], ["W", 0.3433, 0.9854, 0.0563], ["Se", 0.0098, 0.6522, 0.9998], ["Se", 0.0108, 0.6535, 0.114], ["W", 0.1763, 0.1527, 0.0567], ["Se", 0.8439, 0.8197, 0.9998], ["Se", 0.8438, 0.8194, 0.114], ["W", 0.3433, 0.4867, 0.0565], ["Se", 0.0099, 0.1528, 0.9999], ["Se", 0.0106, 0.1518, 0.1144], ["W", 0.5102, 0.819, 0.0566], ["Se", 0.1758, 0.4851, 0.9999], ["Se", 0.1778, 0.4868, 0.1142], ["W", 0.5104, 0.3196, 0.0565], ["Se", 0.1764, 0.986, 0.9996], ["Se", 0.1777, 0.9867, 0.1136], ["W", 0.6771, 0.6532, 0.0568], ["Se", 0.3436, 0.3197, 0.9995], ["Se", 0.3433, 0.3199, 0.1131], ["W", 0.8436, 0.9859, 0.0571], ["Se", 0.5107, 0.6527, 0.9995], ["Se", 0.51, 0.6527, 0.1137], ["W", 0.6772, 0.1514, 0.057], ["Se", 0.3433, 0.8185, 0.9994], ["Se", 0.3437, 0.8197, 0.1136], ["W", 0.8442, 0.4866, 0.0572], ["Se", 0.5114, 0.1531, 0.9996], ["Se", 0.5099, 0.1517, 0.1129], ["W", 0.0103, 0.8196, 0.0568], ["Se", 0.6781, 0.4864, 0.9999], ["Se", 0.6763, 0.4858, 0.1137], ["W", 0.0112, 0.3189, 0.0576], ["Se", 0.6775, 0.9857, 0.9997], ["Se", 0.6764, 0.9849, 0.1141], ["O", 0.1347, 0.163, 0.5466], ["O", 0.0776, 0.7017, 0.467], ["Si", 0.4363, 0.8623, 0.3339], ["Si", 0.6099, 0.3383, 0.3267], ["O", 0.9119, 0.5505, 0.5834], ["Si", 0.6728, 0.4267, 0.7822], ["O", 0.5374, 0.8174, 0.8243], ["Si", 0.3031, 0.9505, 0.3091], ["O", 0.5807, 0.9805, 0.3155], ["O", 0.4164, 0.546, 0.8476], ["O", 0.5166, 0.3403, 0.6673], ["Si", 0.4193, 0.8285, 0.4721], ["O", 0.0214, 0.983, 0.2423], ["Si", 0.108, 0.7692, 0.6835], ["O", 0.4031, 0.3095, 0.4384], ["O", 0.9403, 0.2053, 0.7688], ["O", 0.1482, 0.4343, 0.5422], ["Si", 0.916, 0.032, 0.6615], ["O", 0.1281, 0.5554, 0.6165], ["Si", 0.7604, 0.5184, 0.402], ["Si", 0.7461, 0.7085, 0.6542], ["O", 0.6388, 0.7984, 0.5748], ["Si", 0.5378, 0.9431, 0.797], ["O", 0.7134, 0.0868, 0.617], ["Si", 0.5054, 0.2652, 0.4188], ["O", 0.6896, 0.1372, 0.3909], ["O", 0.0779, 0.7648, 0.6291], ["O", 0.4242, 0.8717, 0.7575], ["O", 0.8368, 0.9373, 0.7697], ["O", 0.7194, 0.1948, 0.4807], ["O", 0.257, 0.1887, 0.2682], ["Si", 0.6176, 0.1037, 0.441], ["O", 0.5165, 0.945, 0.6749], ["O", 0.6891, 0.2562, 0.3153], ["O", 0.911, 0.5442, 0.4055], ["O", 0.4312, 0.2318, 0.2029], ["O", 0.7554, 0.8623, 0.2682], ["O", 0.338, 0.7144, 0.4337], ["Si", 0.8316, 0.3978, 0.8528], ["O", 0.711, 0.5729, 0.8047], ["O", 0.4905, 0.1303, 0.4409], ["Si", 0.7734, 0.5489, 0.5722], ["O", 0.3115, 0.3809, 0.5049], ["O", 0.9412, 0.1153, 0.6136], ["O", 0.8201, 0.0606, 0.6956], ["O", 0.7099, 0.4889, 0.3484], ["O", 0.9208, 0.9109, 0.5489], ["Si", 0.4219, 0.4419, 0.4651], ["O", 0.5078, 0.0314, 0.8331], ["O", 0.9614, 0.233, 0.4772], ["O", 0.726, 0.7871, 0.4917], ["O", 0.5333, 0.3459, 0.281], ["O", 0.4677, 0.754, 0.3589], ["O", 0.9213, 0.0915, 0.3985], ["O", 0.9644, 0.0869, 0.8403], ["O", 0.5253, 0.3513, 0.7587], ["O", 0.0361, 0.0504, 0.4691], ["Si", 0.2521, 0.4976, 0.8417], ["Si", 0.1701, 0.812, 0.5058], ["O", 0.0589, 0.0861, 0.6874], ["O", 0.5611, 0.5194, 0.4929], ["Si", 0.5562, 0.0235, 0.6264], ["O", 0.1584, 0.7245, 0.5508], ["Si", 0.8404, 0.5227, 0.6975], ["O", 0.7958, 0.6353, 0.6904], ["O", 0.7678, 0.3987, 0.6604], ["O", 0.0039, 0.6148, 0.7008], ["O", 0.3692, 0.9461, 0.3598], ["O", 0.4386, 0.5572, 0.428], ["Si", 0.8698, 0.2871, 0.501], ["O", 0.1873, 0.5266, 0.8869], ["Si", 0.0685, 0.6476, 0.5951], ["Si", 0.2261, 0.5114, 0.5907], ["Si", 0.6928, 0.1257, 0.3356], ["O", 0.6914, 0.3349, 0.8219], ["Si", 0.4001, 0.8225, 0.7047], ["O", 0.5408, 0.1574, 0.6264], ["O", 0.754, 0.6398, 0.429], ["Si", 0.8343, 0.6598, 0.8408], ["Si", 0.059, 0.015, 0.5214], ["O", 0.7828, 0.0243, 0.5368], ["O", 0.7894, 0.4504, 0.7463], ["Si", 0.4877, 0.7802, 0.568], ["O", 0.2905, 0.6067, 0.7994], ["Si", 0.2075, 0.3271, 0.5472], ["O", 0.49, 0.2525, 0.3635], ["O", 0.3893, 0.44, 0.7094], ["O", 0.0484, 0.104, 0.3227], ["Si", 0.119, 0.0549, 0.2854], ["O", 0.6486, 0.3973, 0.5845], ["O", 0.1533, 0.2943, 0.4209], ["O", 0.7951, 0.6064, 0.5199], ["O", 0.2582, 0.7988, 0.6884], ["Si", 0.6195, 0.3206, 0.6342], ["O", 0.0983, 0.0364, 0.7763], ["Si", 0.9579, 0.9663, 0.8055], ["Si", 0.8171, 0.061, 0.7504], ["O", 0.66, 0.3819, 0.4297], ["O", 0.9287, 0.8204, 0.8267], ["Si", 0.3824, 0.6374, 0.3975], ["Si", 0.4765, 0.6045, 0.7093], ["O", 0.8731, 0.269, 0.5564], ["Si", 0.7656, 0.8745, 0.5386], ["O", 0.3753, 0.6439, 0.5919], ["Si", 0.0178, 0.1635, 0.4426], ["O", 0.7506, 0.6519, 0.6039], ["O", 0.3226, 0.8209, 0.2921], ["O", 0.7866, 0.3766, 0.9064], ["O", 0.3003, 0.1695, 0.7181], ["O", 0.3251, 0.8868, 0.4891], ["O", 0.53, 0.6487, 0.7618], ["Si", 0.0025, 0.5476, 0.4486], ["O", 0.8245, 0.1192, 0.3181], ["Si", 0.1322, 0.4057, 0.3919], ["O", 0.5589, 0.9457, 0.4506], ["O", 0.8435, 0.8703, 0.6533], ["Si", 0.711, 0.6403, 0.4824], ["O", 0.4565, 0.7612, 0.5138], ["O", 0.0911, 0.4877, 0.4268], ["O", 0.9178, 0.443, 0.4895], ["Si", 0.4062, 0.2126, 0.2578], ["Si", 0.9584, 0.1571, 0.3472], ["Si", 0.4293, 0.3216, 0.7131], ["O", 0.772, 0.667, 0.8903], ["O", 0.1621, 0.9508, 0.3099], ["O", 0.478, 0.9099, 0.5867], ["O", 0.4055, 0.0791, 0.2773], ["Si", 0.9891, 0.2366, 0.8219], ["O", 0.907, 0.5639, 0.8448], ["Si", 0.4551, 0.6619, 0.8067], ["O", 0.2554, 0.3839, 0.6005], ["O", 0.3903, 0.6773, 0.6976], ["O", 0.596, 0.6655, 0.6716], ["O", 0.0277, 0.3202, 0.3517], ["O", 0.1388, 0.9324, 0.5169], ["Si", 0.1438, 0.0471, 0.7226], ["O", 0.1065, 0.8942, 0.7088], ["O", 0.1494, 0.3424, 0.8281], ["O", 0.6787, 0.042, 0.7711], ["Si", 0.8312, 0.1266, 0.5809], ["O", 0.9101, 0.3121, 0.8439], ["O", 0.2658, 0.5197, 0.3669], ["H", 0.9243, 0.9328, 0.2491], ["H", 0.5233, 0.2923, 0.1941], ["H", 0.7198, 0.788, 0.2895], ["H", 0.7401, 0.9298, 0.2826], ["H", 0.2302, 0.6189, 0.897], ["H", 0.6854, 0.5905, 0.8977], ["H", 0.5551, 0.1279, 0.8277], ["H", 0.7719, 0.294, 0.9203]]}, "structure_after_r2scan": {"lattice_angstrom": [[11.424, 0.0, 0.0], [-5.712, 9.894, 0.0], [0.0, 0.0, 29.15]], "sites_fractional": [["W", 0.2512, 0.6918, 0.0567], ["Se", 0.9193, 0.3583, 0.0003], ["Se", 0.9188, 0.3586, 0.114], ["W", 0.4172, 0.0247, 0.0567], ["Se", 0.0845, 0.6915, 0.9992], ["Se", 0.0848, 0.6923, 0.114], ["W", 0.2514, 0.1918, 0.0565], ["Se", 0.9179, 0.859, 0.9992], ["Se", 0.9184, 0.8588, 0.114], ["W", 0.4189, 0.5263, 0.0563], ["Se", 0.085, 0.1918, 0.9993], ["Se", 0.0854, 0.1916, 0.1142], ["W", 0.5849, 0.8587, 0.0566], ["Se", 0.2519, 0.5255, 0.9994], ["Se", 0.2524, 0.5257, 0.114], ["W", 0.5842, 0.3586, 0.0566], ["Se", 0.2513, 0.0251, 0.9992], ["Se", 0.2501, 0.0244, 0.1138], ["W", 0.7516, 0.6928, 0.0567], ["Se", 0.4182, 0.3588, 0.9991], ["Se", 0.4176, 0.3599, 0.1135], ["W", 0.9184, 0.0254, 0.0567], ["Se", 0.5855, 0.6928, 0.999], ["Se", 0.5849, 0.6924, 0.114], ["W", 0.7513, 0.1912, 0.0568], ["Se", 0.4179, 0.8584, 0.9993], ["Se", 0.4179, 0.8584, 0.1139], ["W", 0.9184, 0.5257, 0.0568], ["Se", 0.5843, 0.1914, 0.9995], ["Se", 0.5847, 0.1916, 0.1136], ["W", 0.0843, 0.8584, 0.0564], ["Se", 0.7511, 0.5256, 1.0], ["Se", 0.7512, 0.5255, 0.114], ["W", 0.0861, 0.3584, 0.0569], ["Se", 0.7517, 0.0254, 0.9993], ["Se", 0.7516, 0.0248, 0.1141], ["O", 0.1128, 0.1529, 0.5466], ["O", 0.056, 0.6904, 0.4682], ["Si", 0.4149, 0.8528, 0.3355], ["Si", 0.5906, 0.329, 0.3261], ["O", 0.8923, 0.5399, 0.5832], ["Si", 0.6549, 0.4182, 0.7847], ["O", 0.5161, 0.8087, 0.8247], ["Si", 0.2829, 0.9411, 0.3104], ["O", 0.5601, 0.9715, 0.3181], ["O", 0.3952, 0.5369, 0.8479], ["O", 0.502, 0.3325, 0.6695], ["Si", 0.3983, 0.8186, 0.4722], ["O", 0.0082, 0.9768, 0.2407], ["Si", 0.09, 0.7592, 0.6843], ["O", 0.3829, 0.3003, 0.4379], ["O", 0.9226, 0.1939, 0.7679], ["O", 0.1286, 0.4248, 0.5418], ["Si", 0.8984, 0.0226, 0.6618], ["O", 0.1073, 0.544, 0.6167], ["Si", 0.7394, 0.5083, 0.4019], ["Si", 0.7289, 0.6995, 0.6549], ["O", 0.6183, 0.7887, 0.5754], ["Si", 0.518, 0.9342, 0.797], ["O", 0.6949, 0.0757, 0.617], ["Si", 0.4849, 0.2557, 0.4182], ["O", 0.6743, 0.1314, 0.3922], ["O", 0.0551, 0.7521, 0.6301], ["O", 0.4039, 0.8623, 0.7574], ["O", 0.819, 0.9264, 0.7689], ["O", 0.6934, 0.1821, 0.4825], ["O", 0.2435, 0.1809, 0.2673], ["Si", 0.5961, 0.0942, 0.4412], ["O", 0.4996, 0.9345, 0.6752], ["O", 0.6722, 0.2481, 0.3162], ["O", 0.8904, 0.5349, 0.4059], ["O", 0.4107, 0.2039, 0.2021], ["O", 0.7412, 0.8822, 0.2539], ["O", 0.3155, 0.7023, 0.4347], ["Si", 0.8187, 0.388, 0.8523], ["O", 0.6955, 0.5645, 0.8073], ["O", 0.4689, 0.1204, 0.4405], ["Si", 0.7532, 0.5383, 0.5728], ["O", 0.2907, 0.3688, 0.505], ["O", 0.9235, 0.106, 0.6137], ["O", 0.8013, 0.0501, 0.6952], ["O", 0.6892, 0.4793, 0.3484], ["O", 0.9004, 0.8994, 0.5497], ["Si", 0.4012, 0.4312, 0.4653], ["O", 0.4863, 0.023, 0.8321], ["O", 0.9349, 0.2195, 0.4759], ["O", 0.7054, 0.7762, 0.4923], ["O", 0.5165, 0.335, 0.2798], ["O", 0.4454, 0.7436, 0.36], ["O", 0.9034, 0.0787, 0.3973], ["O", 0.9461, 0.0759, 0.8395], ["O", 0.5067, 0.3438, 0.7611], ["O", 0.0122, 0.0387, 0.4696], ["Si", 0.2314, 0.4868, 0.841], ["Si", 0.1495, 0.8019, 0.5064], ["O", 0.0418, 0.0765, 0.6873], ["O", 0.5397, 0.5086, 0.4935], ["Si", 0.5383, 0.0141, 0.6271], ["O", 0.1395, 0.7164, 0.5518], ["Si", 0.8229, 0.5136, 0.699], ["O", 0.78, 0.6274, 0.6909], ["O", 0.7524, 0.3909, 0.6611], ["O", 0.9867, 0.6059, 0.7028], ["O", 0.3462, 0.9345, 0.3616], ["O", 0.4187, 0.5475, 0.4285], ["Si", 0.8461, 0.2749, 0.501], ["O", 0.1593, 0.5091, 0.8853], ["Si", 0.0481, 0.637, 0.5956], ["Si", 0.2056, 0.5015, 0.5904], ["Si", 0.6746, 0.1173, 0.3367], ["O", 0.6742, 0.3253, 0.8237], ["Si", 0.3815, 0.8125, 0.7049], ["O", 0.5246, 0.1488, 0.628], ["O", 0.732, 0.6285, 0.4295], ["Si", 0.8262, 0.6499, 0.8413], ["Si", 0.0374, 0.0043, 0.5216], ["O", 0.7644, 0.014, 0.537], ["O", 0.7678, 0.4399, 0.7472], ["Si", 0.4678, 0.7715, 0.5683], ["O", 0.2709, 0.5968, 0.7986], ["Si", 0.1874, 0.3171, 0.5473], ["O", 0.4705, 0.2433, 0.3629], ["O", 0.3731, 0.4321, 0.7103], ["O", 0.0326, 0.0999, 0.3207], ["Si", 0.1034, 0.0489, 0.2839], ["O", 0.6293, 0.387, 0.5858], ["O", 0.1317, 0.2837, 0.4219], ["O", 0.7732, 0.5943, 0.5203], ["O", 0.2408, 0.7883, 0.6867], ["Si", 0.6031, 0.3122, 0.6359], ["O", 0.0805, 0.0273, 0.776], ["Si", 0.9394, 0.9553, 0.8051], ["Si", 0.7982, 0.0499, 0.7503], ["O", 0.6395, 0.3714, 0.4296], ["O", 0.9111, 0.8102, 0.8256], ["Si", 0.3609, 0.6266, 0.3982], ["Si", 0.4599, 0.5966, 0.7104], ["O", 0.8545, 0.2586, 0.5563], ["Si", 0.7453, 0.8636, 0.5393], ["O", 0.3542, 0.6344, 0.5915], ["Si", 0.995, 0.1514, 0.4422], ["O", 0.7314, 0.6422, 0.6044], ["O", 0.3028, 0.8116, 0.2935], ["O", 0.7751, 0.3698, 0.9059], ["O", 0.2836, 0.1618, 0.7187], ["O", 0.3041, 0.8769, 0.4894], ["O", 0.5131, 0.6419, 0.7627], ["Si", 0.9809, 0.5368, 0.449], ["O", 0.8044, 0.1091, 0.3182], ["Si", 0.1106, 0.3948, 0.3927], ["O", 0.5365, 0.9353, 0.4498], ["O", 0.8262, 0.8612, 0.6529], ["Si", 0.6897, 0.629, 0.4829], ["O", 0.438, 0.7538, 0.514], ["O", 0.0704, 0.4779, 0.4273], ["O", 0.8944, 0.4307, 0.4892], ["Si", 0.3908, 0.1995, 0.2568], ["Si", 0.9398, 0.1472, 0.3464], ["Si", 0.413, 0.3141, 0.7151], ["O", 0.7828, 0.6584, 0.8935], ["O", 0.1433, 0.9438, 0.3097], ["O", 0.4585, 0.9013, 0.5872], ["O", 0.3902, 0.0698, 0.2801], ["Si", 0.9725, 0.2255, 0.821], ["O", 0.8978, 0.5528, 0.8405], ["Si", 0.4351, 0.6529, 0.8074], ["O", 0.2351, 0.3745, 0.6005], ["O", 0.3728, 0.668, 0.6979], ["O", 0.5794, 0.6571, 0.6726], ["O", 0.0059, 0.3097, 0.3526], ["O", 0.118, 0.9224, 0.517], ["Si", 0.1273, 0.0389, 0.7227], ["O", 0.0924, 0.8868, 0.7088], ["O", 0.1329, 0.3318, 0.8258], ["O", 0.6595, 0.0304, 0.7709], ["Si", 0.8132, 0.1167, 0.5811], ["O", 0.894, 0.3003, 0.8428], ["O", 0.2446, 0.5083, 0.3677], ["H", 0.91, 0.9366, 0.2439], ["H", 0.4953, 0.2183, 0.1898], ["H", 0.6793, 0.7915, 0.2637], ["H", 0.727, 0.9406, 0.2744], ["H", 0.2057, 0.5947, 0.9009], ["H", 0.7562, 0.5801, 0.9126], ["H", 0.5387, 0.1205, 0.83], ["H", 0.8336, 0.3602, 0.9276]]}, "definitions": "The barrier for holes is the channel's valence edge less the insulator's, and that for electrons is the insulator's conduction edge less the channel's. By our own rule, the glass's valence edge passes over one filled level for every 20 anions, which in oxides usually puts it 0.2 to 0.7 eV under the highest, and with nitrogen can put it further. Its conduction edge passes over up to as many empty levels that are spread over fewer than ten atoms.", "run_times": ["r²SCAN and HSE06 on the channel in our DFT code, 2 runs (3 to 12 atoms): 24 to 45 s each on 16 vCPUs (AMD EPYC, Intel Xeon).", "melt, quench and vibrations of the glass with PET-MAD, 6 runs (117 atoms): 2,438 to 2,602 s each on 4 vCPUs (AMD EPYC).", "r²SCAN relaxation of the glass in our DFT code, 6 runs (117 atoms): 114 to 294 s each on 16 vCPUs (AMD EPYC, Intel Xeon).", "levels of the glass in our DFT code, once with HSE06 and twice with dielectric-dependent PBE0, 6 runs (117 atoms): 205 to 374 s each on 16 vCPUs (AMD EPYC, Intel Xeon).", "melt and quench of the film with PET-MAD, 16 runs (150 atoms): 1,723 to 2,804 s each on 4 vCPUs (AMD EPYC).", "relaxation of the sheet on the film with PET-MAD and D3, 16 runs (186 atoms): 330 to 785 s each on 4 vCPUs (AMD EPYC).", "r²SCAN+rVV10 relaxation of the stack in our DFT code, 16 runs (186 atoms): 70 to 357 s each on 16 vCPUs (AMD EPYC, Intel Xeon)."]}